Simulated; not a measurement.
{"formula": "La4RhAgAu2", "space_group": "R-3m", "property": "Mössbauer parameters", "of": {"nucleus": "197Au"}, "method": {"name": "r²SCAN", "program": "dft", "known_error": "Those of linear gold(I) were 11 to 38% too small, and those of square-planar gold(III) up to 1.9 mm/s off, most of all where the measured one is near zero."}, "notes": ["Spin–orbit coupling is left out, which can move the gradients at and beside Au. In our tests it moved some heavy elements' by next to nothing, and Bi's in Bi₂Se₃ by over half.", "The line was fitted to shifts from −1.47 to +2.45 mm/s, so one outside that range may be further off."], "structure": {"cell": {"a": 5.313, "c": 25.516}, "sites": [["La", "6c", 0, 0, 0.1165], ["La", "6c", 0, 0, 0.3672], ["Rh", "3a", 0, 0, 0], ["Ag", "3b", 0, 0, 0.5], ["Au", "6c", 0, 0, 0.2395]], "relaxed_in": "r²SCAN", "starting_structure": "a calculated one from the Alexandria database"}, "values": {"sites": {"Au": {"isomer_shift_mm_per_s": null, "quadrupole_splitting_mm_per_s": 0.47, "Vzz_1e21_V_per_m2": 4.41, "asymmetry": 0, "Vzz_axis": "along c (towards a neighbouring La)"}}}, "ground_state": {"method": "r²SCAN", "program": "dft", "energy_above_hull_meV_per_atom": 66, "magnetic_order": "none"}, "notes_on_the_results": {"notes": ["The parameters are for atoms at rest. Velocities are for the γ ray of 77.3 keV. The splitting has the sign of eQVzz, for the ground level's tabulated quadrupole moment Q of +547 mb (Stone, IAEA, INDC(NDS)-0833, 2021).", "At Au the isomer shift comes out as +6.89 mm/s.", "By Löwdin's projections in the DFT code, Au's d orbitals hold 9.59 electrons, and dxy + dx²−y² − (dxz + dyz)/2 − dz² is 0.00, with z along the axis of Vzz. These counts move charge from anions to cations, so they compare only between sites with like neighbours, and to about 0.03 electron. A positive imbalance makes Vzz more positive, but uneven p orbitals, which aren't counted, often outweigh it.", "The isomer shift is against a source in Pt, from the density at the nucleus by a straight line that is fitted to the measured shifts of 12 sites. It misses those by nearly a fifth of their range, so the shift isn't given as a value."]}, "run_times": {"this_property": ["r²SCAN single point with electric field gradients (8 atoms, 2,048 k-points): 91 s on 4 vCPUs (Intel Xeon).", "r²SCAN single point with electric field gradients on a coarser k-mesh as a check (8 atoms, 864 k-points): 42 s on 4 vCPUs (Intel Xeon).", "r²SCAN single point (8 atoms, 500 k-points): 27 s on 4 vCPUs (AMD EPYC).", "Together these used 11 vCPU-minutes."]}}